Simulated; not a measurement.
{"material": "amorphous La₂Si₂O₇", "defect": "V in place of La", "method": "These results are calculated by density functional theory, in the hybrid HSE06 unless a key names another functional. The film is modelled by 6 periodic cells, with no surface, which were chosen from 8 for a low energy, a wide gap and few dangling bonds. First the learned potential PET-MAD-S 1.6 quenched them from the melt at about 70 K/ps, with springs to keep hot anions from pairing. r²SCAN then aged each by keeping whichever of over 100 local disturbances lowered it, and r²SCAN+rVV10 relaxed it to zero stress. Plain r²SCAN then relaxed its atoms once more. Each site is a random La atom of a cell. The film only relaxes about the defect, and isn't melted or annealed with it, so an impurity that was there during growth may be bonded otherwise. Our plane-wave PAW DFT code relaxed each charge at fixed volume and spin, first in r²SCAN (500 eV) from distorted starts and from the neighbouring charges' structures, and then in HSE06 (450 eV) from the best of those, and at some sites also from the bond that two holes make in the cell with nothing added, at Γ. Spin–orbit coupling and zero-point motion are left out. Charged cells have Kumagai and Oba's correction, and vertical levels that of Gake et al., both in our own code, with the film's dielectric constants from perturbation theory in r²SCAN, at Γ in one to three of its cells. A carrier that is trapped away from the defect gets a point charge of its own, even in a neutral cell. Where such a neutral has one pair and no spin, the defect's point charge is shifted by the dipole of the ions' moves. With a distant carrier the correction is rough, and can be off by more than the error stated below.", "known_error": "In our tests, mostly on vacancies, H and main-group guests in oxides and nitrides, a site's thermodynamic level in HSE06 moved by 0.05 eV in VASP at the same structures (root mean square), by 0.2 in a cell four times as large, and by 0.2 with 60% more starts, which moved a mean of six sites by 0.1. Most hardly moved, and a few by 1 eV or more. Those starts moved HSE06's vertical levels by 0.4 eV, and formation energies in both HSE06 and r²SCAN by 0.2, apart from two sites in Si₃N₄. Where we compared them, HSE06's gaps of such cells lay from about 1.5 eV under measured ones (SiO₂ and AlN) to about 1 over (Nb₂O₅), so whether a level near an edge is in a real film's gap isn't settled.", "check_against_measurements": "In HSE06, eleven vertical levels in amorphous oxides were 0.9 eV from measured absorption, photoemission and detrapping energies (root mean square), which misses our bar of 0.6, though an absorption also has the attraction that these leave out. The error in a change was 1.2 eV, against 2.1 for predicting none. HSE06's thermodynamic levels in two silicate glasses failed against redox potentials in melts: under 80% of pairs were in order, and changes were worse than predicting none. A melt compensates each charge and these cells don't, and the errors follow the defect's charge, by about 1 eV for each unit.", "definitions": "A level is the Fermi level at which two relaxed charges are equal in energy, whatever barrier lies between them. A vertical level keeps the atoms of its first charge, and has no attraction between electron and hole. Each method's edges are its own highest filled and lowest empty levels of the same cell with nothing added. They can be tail states, and they and the film's own traps can lie on the miscoordinated atoms that a fast quench leaves. U is the level at which a charge gains an electron less that at which it loses one. It is given only at sites where every carrier is on or beside the defect, and the spin on the V changes in both steps with no bond between anions made or broken, so its mean needn't be the difference of the mean levels. A carrier counts as spread if under about half of it lies in a sphere of 15 atoms' volume. So small a cell can't hold a shallow, hydrogen-like state. A state with no unpaired electron is spin-restricted. Each method has its own state of each charge, which is the lowest that it found before any correction, except that one with a spread carrier has to be 0.7 eV lower to count, and one with a carrier trapped elsewhere 0.5 eV. Charges that weren't tried can be lower, as the film itself can trap further carriers. A bond is any contact within 0.45 Å of the covalent radii's sum that no third atom bridges at over 80°. But two cations, or two anions, that have two N or O neighbours in common count as bonded only if they share a filled orbital near the gap. Formation energies have the Fermi level at the method's own valence edge, and exchange atoms with bcc V and double hcp La. They leave out what the glass itself gained, where undoing the defect shows a gain. If the V held all the change, its formal valence would be the charge plus 3. An atom's spin or share is that in its Voronoi cell. Where a state lists contacts between the film's cations, two that have an N or O neighbour in common appear only if they share a filled orbital near the gap. A real bond can be missing from that list.", "charges_tried": ["+2", "+1", "0", "−1"], "site": "5 of 6", "place_angstrom": [6.3, 6.34, 0.72], "bonds_of_the_La_that_was_there_in_r2scan": "O at 2.37, O at 2.40, O at 2.45, O at 2.49, O at 2.50, O at 2.56, O at 3.15, O at 3.17 Å", "the_host_cells_atoms_by_number_of_bonds_in_r2scan": {"La": {"7": 4, "8": 13, "9": 3}, "O": {"2": 2, "3": 37, "4": 31}, "Si": {"4": 20}}, "structure_before_relaxing_made_from_the_r2scan_host": {"lattice_angstrom": [[11.786, 0.058, 0.11], [0.051, 11.281, -0.24], [0.107, -0.241, 11.636]], "positions_angstrom": {"La1": [4.78, 4.21, 3.66], "La2": [4.64, 8.33, 8.77], "La3": [4.33, 10.48, 3.99], "La4": [0.31, 7.92, 4.21], "La5": [5.18, 3.74, 9.41], "La6": [7.48, 11.22, 8.01], "La7": [5.59, -0.11, 11.48], "La8": [0.71, 4.44, 2.29], "La9": [8.58, 6.7, 8.09], "La10": [9.68, 0.58, 11.57], "La11": [11.52, 8.8, 8.54], "La12": [2.45, 5.19, 6.98], "La13": [11.77, 4.0, 9.86], "La14": [10.41, 7.96, 0.88], "La15": [2.99, 0.35, 8.51], "La16": [12.07, 11.17, 2.31], "La17": [8.87, 5.41, 3.88], "La18": [8.49, 3.2, 6.7], "La19": [7.99, 10.57, 2.6], "O20": [4.79, 10.36, 1.65], "O21": [6.49, 4.02, 1.76], "O22": [2.78, 7.4, 10.29], "O23": [6.23, 8.9, 3.96], "O24": [8.56, 5.87, 1.37], "O25": [8.06, 9.65, 6.59], "O26": [0.55, 6.13, 5.84], "O27": [2.44, 9.76, 0.33], "O28": [11.92, 0.78, 7.49], "O29": [6.97, 8.13, 9.32], "O30": [4.5, 5.45, 10.89], "O31": [4.48, 1.74, 5.13], "O32": [2.77, 1.44, 0.52], "O33": [9.53, 3.14, 4.54], "O34": [11.97, 8.89, 2.26], "O35": [10.41, 8.49, 6.34], "O36": [2.8, 3.29, 2.46], "O37": [3.59, 2.59, 7.53], "O38": [2.21, 9.66, 9.34], "O39": [0.2, 4.15, 7.41], "O40": [1.77, 1.69, 9.85], "O41": [11.02, 6.5, 8.27], "O42": [6.56, 6.21, 3.85], "O43": [0.2, 0.73, 0.2], "O44": [4.75, 5.94, 8.18], "O45": [3.5, 8.15, 1.96], "O46": [9.35, 1.18, 7.39], "O47": [9.44, 8.17, 9.94], "O48": [12.16, 8.43, 10.85], "O49": [7.64, 8.42, 0.37], "O50": [4.57, 5.13, 5.78], "O51": [6.71, 3.13, 4.75], "O52": [9.6, 1.11, 2.65], "O53": [2.24, 4.91, 9.64], "O54": [4.41, 5.82, 2.05], "O55": [9.76, 5.34, 6.28], "O56": [11.77, 2.39, 3.24], "O57": [9.77, 10.25, 0.97], "O58": [2.67, 7.62, 7.2], "O59": [8.24, 7.52, 5.2], "O60": [10.84, 5.45, 0.23], "O61": [4.05, 9.81, 6.74], "O62": [7.81, 10.37, 10.43], "O63": [10.66, 1.94, 9.59], "O64": [0.79, 3.28, 0.23], "O65": [5.9, 7.36, 6.23], "O66": [2.18, 6.11, 0.66], "O67": [10.77, 6.39, 3.15], "O68": [6.58, 1.52, 6.77], "O69": [6.47, 0.42, 4.32], "O70": [4.89, 1.89, 2.09], "O71": [7.13, 4.95, 10.31], "O72": [6.96, 5.07, 7.14], "O73": [2.68, 8.84, 4.7], "O74": [7.47, 2.58, 9.24], "O75": [2.68, 0.6, 3.01], "O76": [1.42, 9.88, 6.72], "O77": [2.5, 3.5, 5.28], "O78": [9.9, 3.74, 2.1], "O79": [10.26, 10.76, 8.91], "O80": [7.21, 1.38, 1.05], "O81": [5.1, -0.34, 9.29], "O82": [2.03, 6.26, 3.23], "O83": [5.51, 2.39, 11.3], "O84": [0.24, 10.82, 4.57], "O85": [9.04, 3.42, 11.34], "O86": [2.29, 0.83, 6.03], "O87": [9.29, 4.47, 8.9], "O88": [9.38, 9.58, 4.1], "O89": [4.91, 8.66, 11.22], "Si90": [6.12, 2.6, 1.15], "Si91": [6.63, 7.56, 4.73], "Si92": [2.94, 5.83, 10.77], "Si93": [0.93, 11.26, 5.9], "Si94": [3.02, 6.6, 2.03], "Si95": [10.56, 0.88, 8.4], "Si96": [10.17, 2.49, 3.23], "Si97": [5.58, 5.83, 6.78], "Si98": [6.15, 1.7, 5.23], "Si99": [3.16, 2.26, 5.98], "Si100": [2.76, 8.93, 6.3], "Si101": [3.22, 1.8, 2.07], "Si102": [3.91, 9.25, 0.87], "Si103": [1.92, 8.78, 10.65], "Si104": [1.44, 1.59, 11.42], "Si105": [9.08, 8.95, 5.56], "Si106": [8.24, 3.81, 9.94], "Si107": [8.0, 8.72, 10.49], "Si108": [11.24, 5.53, 6.93], "Si109": [9.53, 4.71, 0.82], "V110": [6.3, 6.34, 0.72]}}, "gap_in_hse06_ev": 5.53, "gap_in_r2scan_ev": 4.51, "levels": [{"charges": "+2/+1", "above_valence_edge_in_hse06_ev": 0.56, "below_conduction_edge_in_hse06_ev": 4.97, "above_valence_edge_in_r2scan_ev": 0.59}, {"charges": "+1/0", "above_valence_edge_in_hse06_ev": 1.87, "below_conduction_edge_in_hse06_ev": 3.66, "above_valence_edge_in_r2scan_ev": 1.72}, {"charges": "0/−1", "above_valence_edge_in_hse06_ev": 3.26, "below_conduction_edge_in_hse06_ev": 2.27, "above_valence_edge_in_r2scan_ev": 2.88}], "vertical_levels": [{"from_charge": "+2", "to_charge": "+1", "above_valence_edge_in_hse06_ev": 1.93, "below_conduction_edge_in_hse06_ev": 3.6}, {"from_charge": "+1", "to_charge": "0", "above_valence_edge_in_hse06_ev": 3.38, "below_conduction_edge_in_hse06_ev": 2.15}, {"from_charge": "0", "to_charge": "+1", "above_valence_edge_in_hse06_ev": 0.42, "below_conduction_edge_in_hse06_ev": 5.11}, {"from_charge": "0", "to_charge": "−1", "above_valence_edge_in_hse06_ev": 5.23, "below_conduction_edge_in_hse06_ev": 0.3}, {"from_charge": "−1", "to_charge": "0", "above_valence_edge_in_hse06_ev": 1.76, "below_conduction_edge_in_hse06_ev": 3.77}], "u_by_charge_in_hse06_ev": {"+1": 1.32, "0": 1.39}, "states_in_hse06": [{"charge": "+2", "unpaired_electrons": 0, "lowest_of_the_charges_tried_at_fermi_levels": "below 0.56 eV", "formation_energy_in_r2scan_ev": 2.61, "correction_included_in_hse06_ev": 0.1, "bonds_of_the_added_V": "O at 1.73, O at 1.78, O at 1.85, O at 1.91, O at 2.06, O at 2.08 Å", "other_minima": [{"uncorrected_energy_over_this_in_hse06_ev": -0.21, "unpaired_electrons": 2, "carriers": "some trapped elsewhere in the film"}, {"uncorrected_energy_over_this_in_hse06_ev": -0.06, "unpaired_electrons": 2, "carriers": "some trapped elsewhere in the film"}], "unpaired_electrons_tried_in_either_method": [0, 2], "starts": {"HSE06": 3, "r²SCAN": 15}, "largest_force_ev_per_angstrom": 0.042, "relaxed_positions_of_atoms_that_moved_over_0.15_angstrom": {"La1": [5.07, 4.32, 3.55], "La2": [4.59, 8.34, 8.62], "La3": [4.44, 10.31, 3.93], "La4": [0.24, 8.2, 4.24], "La5": [5.14, 3.66, 9.21], "La8": [1.08, 4.51, 2.39], "La9": [8.71, 6.6, 8.1], "La10": [9.53, 0.44, 11.74], "La11": [11.49, 8.92, 8.63], "La14": [10.54, 8.06, 0.96], "La16": [12.46, 11.42, 2.39], "La17": [9.19, 5.64, 3.99], "La19": [8.34, 10.66, 3.2], "O21": [6.3, 4.17, 1.25], "O23": [6.35, 8.81, 3.99], "O24": [8.22, 5.84, 1.09], "O25": [8.17, 10.2, 5.92], "O28": [11.83, 0.56, 7.68], "O29": [7.03, 8.24, 8.88], "O30": [4.88, 5.55, 10.81], "O32": [2.59, 1.37, 0.75], "O33": [9.57, 3.3, 4.51], "O34": [11.99, 9.19, 2.32], "O35": [10.18, 8.57, 6.73], "O36": [3.03, 3.31, 2.52], "O39": [0.35, 4.28, 7.47], "O42": [6.79, 6.1, 4.03], "O43": [0.05, 0.84, 0.33], "O47": [9.3, 7.97, 10.15], "O49": [6.92, 7.59, -0.25], "O50": [4.68, 4.87, 5.77], "O53": [2.59, 4.74, 9.75], "O54": [5.3, 6.38, 1.55], "O56": [11.79, 2.6, 3.16], "O57": [9.28, 10.05, 1.19], "O59": [8.11, 7.54, 5.65], "O60": [10.68, 5.58, 0.14], "O62": [7.65, 10.08, 10.6], "O65": [5.67, 7.29, 6.16], "O66": [2.7, 6.0, 0.72], "O67": [11.04, 6.5, 3.0], "O70": [5.01, 1.92, 1.92], "O75": [2.87, 0.66, 3.16], "O76": [1.29, 9.76, 6.61], "O78": [9.79, 3.97, 2.12], "O79": [10.02, 10.83, 9.06], "O80": [7.21, 1.59, 0.64], "O82": [3.2, 5.91, 3.22], "O83": [5.22, 2.33, 11.07], "O84": [0.08, 10.96, 4.61], "O86": [2.15, 0.85, 6.15], "O88": [9.64, 8.91, 4.14], "O89": [4.8, 8.85, 11.02], "Si90": [6.01, 2.68, 0.79], "Si92": [3.26, 5.78, 10.76], "Si94": [3.69, 6.62, 1.9], "Si95": [10.48, 0.92, 8.54], "Si96": [10.19, 2.67, 3.16], "Si101": [3.37, 1.8, 2.12], "Si107": [7.78, 8.5, 10.31], "V110": [6.49, 6.0, 0.28]}}, {"charge": "+1", "unpaired_electrons": 1, "carriers": "on or beside the defect", "lowest_of_the_charges_tried_at_fermi_levels": "above 0.56 eV and below 1.87 eV", "formation_energy_in_r2scan_ev": 3.2, "correction_included_in_hse06_ev": -0.07, "bonds_of_the_added_V": "O at 1.75, O at 1.93, O at 1.95, O at 1.97, O at 2.04, O at 2.41 Å", "atoms_with_most_spin": [{"atom": "V110", "spin": 1.01}], "other_minima": [{"uncorrected_energy_over_this_in_hse06_ev": 0.28, "unpaired_electrons": 1}], "unpaired_electrons_tried_in_either_method": [1], "starts": {"HSE06": 2, "r²SCAN": 11}, "largest_force_ev_per_angstrom": 0.03, "relaxed_positions_of_atoms_that_moved_over_0.15_angstrom": {"La1": [5.05, 4.44, 3.51], "La2": [4.57, 8.3, 8.64], "La3": [4.46, 10.33, 3.93], "La4": [0.26, 8.15, 4.24], "La5": [5.18, 3.66, 9.22], "La6": [7.5, 11.21, 7.86], "La8": [1.03, 4.51, 2.38], "La9": [8.59, 6.48, 8.24], "La10": [9.53, 0.42, 11.75], "La16": [12.5, 11.38, 2.4], "La17": [9.18, 5.67, 3.83], "La18": [8.46, 3.23, 6.55], "La19": [8.37, 10.63, 3.21], "O20": [4.72, 10.44, 1.54], "O21": [6.39, 4.2, 1.22], "O23": [6.35, 8.86, 4.16], "O25": [8.38, 10.29, 5.84], "O28": [11.82, 0.59, 7.66], "O29": [6.97, 8.18, 8.95], "O30": [4.81, 5.57, 10.85], "O32": [2.63, 1.37, 0.75], "O33": [9.56, 3.3, 4.45], "O34": [11.93, 9.19, 2.33], "O35": [10.46, 8.66, 6.49], "O36": [3.05, 3.35, 2.52], "O39": [0.26, 4.3, 7.49], "O40": [1.77, 1.59, 9.98], "O42": [6.85, 6.17, 4.19], "O43": [0.09, 0.78, 0.34], "O44": [4.61, 5.84, 8.13], "O46": [9.33, 1.35, 7.5], "O47": [9.25, 7.95, 10.17], "O49": [6.92, 7.6, -0.15], "O50": [4.61, 4.93, 5.73], "O53": [2.52, 4.74, 9.78], "O54": [5.12, 6.24, 1.74], "O57": [9.27, 10.04, 1.18], "O59": [8.1, 7.66, 5.91], "O60": [10.79, 5.55, 0.08], "O62": [7.63, 10.06, 10.63], "O63": [10.71, 1.89, 9.75], "O65": [5.67, 7.28, 6.29], "O66": [2.59, 6.02, 0.73], "O67": [11.15, 6.45, 2.98], "O70": [5.04, 1.96, 1.94], "O72": [6.88, 4.99, 7.24], "O75": [2.91, 0.69, 3.17], "O77": [2.33, 3.44, 5.33], "O78": [10.01, 3.92, 2.07], "O79": [9.96, 10.78, 8.97], "O80": [7.23, 1.59, 0.66], "O81": [5.16, -0.29, 9.14], "O82": [2.95, 5.97, 3.26], "O83": [5.23, 2.36, 11.11], "O84": [0.09, 10.94, 4.61], "O86": [2.16, 0.84, 6.15], "O87": [9.29, 4.29, 8.86], "O88": [9.53, 8.69, 4.04], "O89": [4.76, 8.88, 11.01], "Si90": [6.05, 2.7, 0.81], "Si91": [6.68, 7.55, 5.01], "Si92": [3.18, 5.79, 10.78], "Si94": [3.56, 6.62, 1.95], "Si95": [10.46, 0.9, 8.53], "Si96": [10.25, 2.64, 3.15], "Si101": [3.39, 1.84, 2.13], "Si106": [8.28, 3.67, 9.96], "Si107": [7.73, 8.46, 10.38], "V110": [6.33, 6.0, 0.26]}}, {"charge": "0", "unpaired_electrons": 2, "carriers": "on or beside the defect", "lowest_of_the_charges_tried_at_fermi_levels": "above 1.87 eV and below 3.26 eV", "formation_energy_in_r2scan_ev": 4.92, "bonds_of_the_added_V": "O at 1.97, O at 1.99, O at 2.02, O at 2.15, O at 2.18, O at 2.25 Å", "atoms_with_most_spin": [{"atom": "V110", "spin": 1.88}], "other_minima": [{"uncorrected_energy_over_this_in_hse06_ev": 0.13, "unpaired_electrons": 2}], "unpaired_electrons_tried_in_either_method": [0, 2], "starts": {"HSE06": 2, "r²SCAN": 15}, "largest_force_ev_per_angstrom": 0.026, "relaxed_positions_of_atoms_that_moved_over_0.15_angstrom": {"La1": [5.05, 4.43, 3.5], "La3": [4.46, 10.33, 3.94], "La4": [0.27, 8.14, 4.24], "La8": [1.04, 4.53, 2.37], "La9": [8.58, 6.49, 8.25], "La10": [9.55, 0.46, 11.71], "La16": [12.49, 11.38, 2.38], "La17": [9.18, 5.64, 3.86], "La19": [8.36, 10.65, 3.18], "O21": [6.44, 4.12, 1.38], "O23": [6.35, 8.85, 4.16], "O25": [8.4, 10.29, 5.84], "O28": [11.85, 0.68, 7.61], "O29": [7.01, 8.29, 8.88], "O30": [4.76, 5.6, 10.8], "O32": [2.61, 1.38, 0.78], "O33": [9.58, 3.29, 4.47], "O34": [11.92, 9.18, 2.33], "O35": [10.49, 8.66, 6.44], "O36": [3.04, 3.33, 2.54], "O39": [0.25, 4.28, 7.47], "O40": [1.81, 1.61, 9.99], "O42": [6.87, 6.17, 4.19], "O43": [0.09, 0.81, 0.33], "O44": [4.61, 5.85, 8.12], "O46": [9.34, 1.35, 7.49], "O49": [7.13, 7.81, -0.16], "O50": [4.61, 4.95, 5.72], "O53": [2.43, 4.81, 9.75], "O54": [5.1, 6.2, 1.79], "O56": [11.87, 2.52, 3.23], "O57": [9.28, 10.08, 1.15], "O59": [8.13, 7.66, 5.87], "O60": [10.76, 5.58, 0.09], "O62": [7.72, 10.19, 10.49], "O63": [10.73, 1.92, 9.73], "O65": [5.7, 7.28, 6.29], "O66": [2.56, 6.01, 0.72], "O67": [11.12, 6.45, 2.99], "O70": [5.03, 1.91, 2.0], "O72": [6.88, 4.99, 7.25], "O75": [2.88, 0.67, 3.18], "O77": [2.34, 3.44, 5.35], "O78": [10.01, 3.92, 2.09], "O79": [10.04, 10.8, 8.94], "O80": [7.25, 1.53, 0.76], "O81": [5.17, -0.28, 9.16], "O82": [2.89, 5.98, 3.24], "O83": [5.29, 2.34, 11.18], "O84": [0.14, 10.94, 4.61], "O87": [9.32, 4.3, 8.88], "O88": [9.53, 8.73, 4.0], "O89": [4.74, 8.91, 11.01], "Si90": [6.08, 2.65, 0.91], "Si91": [6.7, 7.55, 5.0], "Si92": [3.15, 5.81, 10.77], "Si94": [3.55, 6.6, 1.94], "Si96": [10.27, 2.64, 3.17], "Si101": [3.38, 1.82, 2.16], "Si107": [7.81, 8.56, 10.32], "V110": [6.51, 6.03, 0.4]}}, {"charge": "−1", "unpaired_electrons": 3, "carriers": "on or beside the defect", "lowest_of_the_charges_tried_at_fermi_levels": "above 3.26 eV", "formation_energy_in_r2scan_ev": 7.8, "correction_included_in_hse06_ev": 0.28, "bonds_of_the_added_V": "O at 2.08, O at 2.10, O at 2.12, O at 2.17, O at 2.32 Å", "atoms_with_most_spin": [{"atom": "V110", "spin": 2.76}], "other_minima": [{"uncorrected_energy_over_this_in_hse06_ev": 0.41, "unpaired_electrons": 3}], "unpaired_electrons_tried_in_either_method": [1, 3], "starts": {"HSE06": 2, "r²SCAN": 23}, "largest_force_ev_per_angstrom": 0.035, "relaxed_positions_of_atoms_that_moved_over_0.15_angstrom": {"La4": [0.56, 7.72, 4.09], "La6": [7.45, 10.93, 7.83], "La7": [5.76, -0.3, 11.48], "La9": [8.41, 6.67, 8.37], "La11": [11.61, 8.77, 8.29], "O20": [4.59, 10.37, 1.62], "O23": [6.09, 8.84, 4.2], "O24": [8.38, 5.85, 1.32], "O25": [8.63, 9.04, 7.13], "O26": [0.41, 5.98, 5.74], "O27": [2.22, 9.64, 0.34], "O28": [11.86, 1.07, 7.39], "O29": [6.9, 8.36, 9.41], "O35": [10.82, 8.57, 5.87], "O37": [3.73, 2.6, 7.6], "O39": [0.12, 4.26, 7.51], "O41": [10.8, 6.63, 8.11], "O42": [6.64, 6.11, 4.11], "O46": [9.26, 1.05, 7.56], "O47": [9.26, 8.03, 10.29], "O48": [12.14, 8.29, 10.66], "O49": [7.27, 9.32, 0.42], "O50": [4.52, 5.31, 5.75], "O54": [4.69, 5.87, 1.98], "O55": [9.6, 5.28, 6.29], "O58": [2.28, 7.69, 7.12], "O59": [8.41, 7.67, 4.95], "O62": [8.06, 10.56, 10.12], "O65": [6.23, 7.28, 6.44], "O66": [2.31, 5.99, 0.66], "O67": [10.88, 6.33, 3.0], "O68": [6.64, 1.36, 6.69], "O72": [6.77, 4.86, 7.34], "O76": [1.42, 10.11, 6.76], "O79": [10.67, 10.73, 8.92], "O82": [2.31, 6.1, 3.21], "O83": [5.58, 2.25, 11.27], "O84": [0.29, 11.1, 4.55], "O86": [2.36, 0.92, 6.14], "O88": [9.01, 10.16, 4.61], "O89": [4.67, 8.83, 11.11], "Si91": [6.74, 7.54, 4.84], "Si93": [0.93, 11.47, 5.91], "Si94": [3.23, 6.5, 1.97], "Si100": [2.65, 9.03, 6.32], "Si102": [3.75, 9.26, 0.83], "Si105": [9.27, 8.96, 5.62], "Si107": [7.95, 8.94, 10.56], "Si108": [11.09, 5.54, 6.9], "V110": [6.2, 5.58, 0.56]}}]}